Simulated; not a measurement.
{"formula": "Ba2Pd6GaBi", "space_group": "C2/m", "property": "orbital make-up of the electronic states", "method": {"name": "r²SCAN, with Löwdin's projections of the states", "program": "our DFT code", "known_error": "In our tests on 61 crystals, our DFT code and VASP agreed within 0.05 eV on a centre and 1 point on a share nine times in ten, but another choice of orbitals often changes a share by 10 to 60% of itself, and typically moves a centre by 0.1 eV, or by 0.3 for an early metal's d and 0.7 for a metal's p."}, "notes": ["Our DFT code projects the states on free atoms' orbitals, made orthogonal by Löwdin's method, and our own script averages over energy, so counts and shares are approximate.", "A shell's centre is the mean energy of the middle 80% of its filled states, over all its element's atoms, and its marks are the means around their 10% and 90% points. Its count includes its share of the bonds, so a formally empty shell has one too.", "Energies are from the Fermi level, and states are counted down to −12 eV, or −17 for Ba 5p, Ga 4s, Ga 4p, Bi 6s and Bi 6p. A shell may have gaps between its marks, so its centre is a mean and needn't be a level. Weight in a distant band can pull a mark far out, and the centre too.", "Densities of states are of both spins, and are converged to about 5%, except beside narrow peaks and in dips. Those at the Fermi level are averaged over about 0.1 eV, so beside a steep edge they take in its tail.", "The rest of the states lies in shells that aren't named, such as most elements' outer s, or in no orbital, as between the atoms. Most metals' empty p shells aren't projected on, so their neighbours' counts and shares take in part of that weight.", "The empty d shell of Ba is projected on for the shares, and not for the counts.", "The d shell of Ba is wide enough to take in part of the neighbours' states, so its weight at the Fermi level can be too high.", "These states are calculated without spin–orbit coupling, which would split Ba 5p and Bi 6p."], "structure": {"cell": {"a": 12.433, "b": 5.736, "c": 8.676, "beta": 130.39}, "sites": [["Ba", "4i", 0.2583, 0, 0.7154], ["Pd", "4i", 0.2438, 0, 0.1072], ["Pd", "8j", 0.0274, 0.2412, 0.7857], ["Ga", "2a", 0, 0, 0], ["Bi", "2d", 0, 0.5, 0.5]], "relaxed_in": "r²SCAN", "starting_structure": "a calculated one from the Alexandria database"}, "values": {"filled_shells": {"Ba 5p": {"electrons_per_atom": 6.0, "centre_eV": -13.61, "lower_mark_eV": -13.7, "upper_mark_eV": -13.3}, "Pd 4d": {"electrons_per_atom": 9.5, "centre_eV": -2.67, "lower_mark_eV": -4.1, "upper_mark_eV": -1.4}, "Ga 4s": {"electrons_per_atom": 1.3, "centre_eV": -6.82, "lower_mark_eV": -7.6, "upper_mark_eV": -2.5}, "Ga 4p": {"electrons_per_atom": 2.3, "centre_eV": -2.71, "lower_mark_eV": -5.0, "upper_mark_eV": -0.6}, "Bi 6s": {"electrons_per_atom": 1.7, "centre_eV": -11.53, "lower_mark_eV": -11.8, "upper_mark_eV": -7.4}, "Bi 6p": {"electrons_per_atom": 3.7, "centre_eV": -3.03, "lower_mark_eV": -5.3, "upper_mark_eV": -0.4}}, "states_at_the_fermi_level_per_eV_per_atom": 0.46, "mean_states_per_eV_per_atom_in_ranges_from_the_fermi_level": {"−1.5 to 0 eV": 0.63, "−0.3 to 0 eV": 0.45, "0 to 0.3 eV": 0.39, "0 to 1.5 eV": 0.39}, "shares_at_the_fermi_level_percent": {"Pd 4d": 40, "Bi 6p": 20, "Ba 5d": 11, "Ga 4p": 11, "Bi 6s": 1, "the rest": 16}, "states_at_the_fermi_level_per_eV_per_atom_of_its_element": {"Ba 5d": 0.25, "Pd 4d": 0.3, "Ga 4s": 0.019, "Ga 4p": 0.5, "Bi 6s": 0.063, "Bi 6p": 0.92}}, "ground_state": {"method": "r²SCAN", "program": "our DFT code", "energy_above_hull_meV_per_atom": 65, "magnetic_order": "none"}, "notes_on_the_results": {"notes": ["Within 1.5 eV of the Fermi level the density of states, per eV and atom and averaged over about 0.1 eV, is highest (1.58) at the lower end of that range. Within 1.5 eV of the Fermi level it is lowest (0.24) at −0.45 eV."]}, "run_times": {"this_property": ["Our DFT code, r²SCAN single point with density of states, 2 runs (10 atoms, 7×7×7 k-mesh, 14×14×14 k-mesh for the density of states): 70 to 92 s each on 16 vCPUs (AMD EPYC).", "Of these, the runs added for the analysis of the shells (methods run: r²SCAN) used 19 vCPU-minutes.", "Of these, the runs added for the analysis of the Fermi level (methods run: r²SCAN) used 25 vCPU-minutes.", "A calculation may also rest on runs that weren't added for it."]}}